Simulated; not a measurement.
{"material": "amorphous In₂₀Te₈₀", "family": "selector and phase-change alloys", "design": {"base": "Te", "second": "In", "second_percent": 20, "third": null, "third_percent": 0, "fourth": null, "fourth_percent": 0}, "nominal_atomic_percent": {"In": 20.0, "Te": 80.0}, "method": "One cell of this glass, which learned potentials quenched from the melt and DFT then relaxed. One cell's values scatter about the glass's. The melts were cooled under a load, which was chosen to bring six trial glasses near their measured densities. So fast a quench leaves more disorder than a real glass has, and the composition may really crystallise or unmix. VASP then calculated the cells in r²SCAN+rVV10 at one k-point, without spin. A cell counts as relaxed if no force is over 0.15 eV/Å. A learned potential proposes how the ions follow a strain or a field, and directions in which it slides are pinned. That can leave one cell's modulus a fifth too high. The moduli are Voigt's averages, an upper bound. Neighbours are counted within 0.4 Å of the sum of their covalent radii but not across four-membered rings, and their means are over the atoms. The mean bond length averages each kind of bond's median. The formation energy is from the elements' crystals and molecules, whose runs had their own cutoff and k-meshes, with no correction. The electrons' responses are plain r²SCAN's. The spectrum is of independent electrons on a finer mesh, with the empty bands raised by HSE06's shift. Tauc's line is fitted where α is 100,000 to 400,000 per cm. The index is at 1550 nm, from that spectrum alone. The index leaves out the defects' absorption, below the Tauc gap or under 0.25 eV in r²SCAN. A nearly gapless cell's index can be a fifth from the others'.", "check_against_measurements": {"summary": "Against measurements on chalcogenide films and glasses, this method's mean error, and its root-mean-square error in a change, were: density 3% low and 4% (32 cases, and 1 with no value); Young's modulus 14% low and 20% (32 cases); index 7% high and 11% (18 cases); dielectric constant κ 4% high and 24% (8 cases, and 2 with no value); Tauc gap 22% low and 29% (27 cases). Over amorphous materials of all sorts, they were 1% high and 2% for 50 bond lengths, and 1% high and 13% for 53 coordination numbers. Between like materials the Tauc gap did no better than predicting no change. There were too few cases to judge dielectric constant κ. No formation energy or thermal conductivity was compared.", "properties": {"density": {"bar": "met", "least_change_taken_as_resolved": "10%"}, "Young's modulus": {"bar": "missed, with an error in a change of 20%, against a bar of 13% and 44% for predicting no change", "least_change_taken_as_resolved": "22%"}, "refractive index": {"bar": "missed, with an error in a change of 11%, against a bar of 3.5% and 22% for predicting no change", "least_change_taken_as_resolved": "13%"}, "mean bond length": {"bar": "missed, with an error in a change of 2.7% among films, against a bar of 2% and 22% for predicting no change", "least_change_taken_as_resolved": "4%"}, "mean coordination number": {"bar": "missed, with an error in a change of 13% (15% among films), against a bar of 10% and 69% for predicting no change", "least_change_taken_as_resolved": "17%"}}, "failed": {"Tauc gap, between like materials": "an error in a change of 29%, against a bar of 9% and 24% for predicting no change"}}, "atoms_in_the_cell": {"In": 20, "Te": 80}, "density_g_per_cm3": 5.65, "youngs_modulus_gpa": 22.327, "mean_coordination": 2.84, "mean_bond_length_angstrom": 2.854, "formation_energy_ev_per_atom": -0.109, "bulk_modulus_gpa": 17.091, "shear_modulus_gpa": 8.706, "failures": [], "structure_from_the_learned_potential": {"cubic_cell_side_angstrom": 15.163, "positions_angstrom": {"In": [[13.723, 10.174, 4.963], [14.876, 0.92, 8.085], [7.044, 13.446, 1.152], [6.431, 8.458, 12.848], [11.838, 3.29, 1.723], [9.747, 3.833, 8.824], [6.506, 5.383, 0.621], [6.028, 2.715, 7.074], [5.4, 10.081, 1.262], [7.447, 6.917, 7.44], [4.877, 14.398, 6.408], [12.382, 2.614, 5.801], [3.576, 6.564, 10.767], [3.513, 2.167, 0.702], [7.756, 1.846, 14.204], [4.924, 6.568, 4.154], [3.032, 10.367, 12.833], [0.38, 12.912, 12.132], [14.869, 0.653, 2.108], [10.499, 6.509, 13.865]], "Te": [[5.883, 10.531, 5.86], [6.23, 3.941, 4.506], [7.844, 11.059, 2.443], [11.333, 5.116, 6.717], [8.196, 3.331, 1.31], [1.116, 7.103, 11.929], [11.686, 11.638, 7.68], [3.945, 14.98, 3.501], [8.705, 9.524, 6.846], [3.362, 5.404, 8.151], [7.757, 6.034, 13.301], [7.517, 10.852, 13.707], [4.399, 12.732, 0.452], [6.932, 0.328, 3.153], [13.316, 14.437, 12.878], [14.951, 10.93, 2.478], [4.731, 4.496, 12.419], [3.54, 2.628, 3.526], [14.06, 6.605, 0.386], [12.884, 9.578, 1.082], [5.156, 0.895, 14.072], [7.432, 13.845, 5.349], [9.583, 9.929, 0.219], [1.055, 11.498, 14.429], [14.505, 3.439, 2.761], [6.032, 14.399, 9.24], [13.664, 12.996, 6.112], [8.743, 13.539, 12.153], [3.409, 11.91, 6.675], [0.337, 4.419, 12.128], [4.88, 12.478, 12.808], [6.895, 7.474, 2.383], [8.567, 13.209, 8.776], [8.534, 1.641, 7.493], [11.449, 6.12, 1.354], [12.729, 7.532, 4.6], [1.272, 8.318, 2.326], [5.476, 8.534, 10.266], [4.118, 8.394, 14.485], [0.049, 2.829, 6.084], [0.557, 9.305, 6.836], [1.218, 0.81, 14.956], [8.752, 5.489, 5.298], [2.285, 12.121, 3.899], [9.141, 14.508, 14.758], [13.417, 7.307, 9.976], [10.974, 9.038, 12.828], [3.583, 1.472, 7.417], [12.037, 0.742, 7.918], [0.581, 13.406, 8.064], [12.151, 2.803, 9.954], [12.763, 12.907, 15.11], [0.453, 6.682, 6.163], [10.163, 0.582, 11.266], [12.233, 14.832, 1.865], [12.016, 4.49, 12.625], [0.116, 1.139, 10.845], [4.423, 12.144, 9.636], [2.075, 9.82, 10.287], [2.617, 5.654, 2.829], [12.089, 12.653, 10.209], [5.979, 4.783, 8.954], [11.125, 8.262, 8.728], [9.183, 6.504, 9.812], [2.6, 2.85, 11.606], [1.034, 14.783, 4.395], [14.15, 5.235, 8.26], [14.457, 10.879, 10.475], [10.215, 8.659, 4.081], [3.554, 9.479, 3.453], [8.132, 10.6, 9.44], [10.552, 2.015, 3.823], [3.727, 4.983, 0.026], [2.242, 14.337, 10.556], [11.715, 2.284, 14.284], [4.772, 7.97, 6.662], [13.743, 9.974, 13.479], [8.153, 2.446, 11.476], [0.031, 4.004, 0.045], [11.117, 11.257, 4.156]]}}, "structure_relaxed_by_dft": {"cubic_cell_side_angstrom": 15.432, "positions_angstrom": {"In": [[14.637, 10.263, 4.981], [15.133, 0.783, 8.116], [6.918, 14.105, 0.919], [6.606, 8.529, 13.124], [12.242, 3.264, 1.735], [10.031, 3.949, 8.821], [6.719, 5.576, 0.739], [6.091, 2.953, 7.36], [5.589, 10.254, 1.026], [7.341, 7.198, 8.249], [4.824, 14.806, 6.438], [12.664, 2.545, 5.897], [3.228, 7.471, 10.416], [3.923, 2.257, 0.871], [8.713, 2.083, 14.701], [5.088, 6.91, 4.202], [3.104, 10.489, 12.808], [0.13, 12.743, 11.946], [15.188, 0.703, 2.019], [10.762, 6.422, 14.302]], "Te": [[5.805, 10.823, 5.74], [6.513, 4.41, 4.881], [7.869, 11.656, 2.426], [11.697, 5.138, 6.723], [8.526, 3.659, 1.654], [1.728, 6.653, 12.676], [11.836, 12.125, 7.226], [3.873, 15.351, 3.501], [8.882, 9.557, 7.529], [3.279, 5.636, 8.24], [7.953, 6.126, 13.669], [7.598, 11.007, 14.08], [4.335, 12.864, 0.244], [6.918, 0.463, 3.143], [13.229, 14.28, 12.907], [15.275, 10.947, 2.293], [4.977, 4.442, 12.779], [3.528, 2.742, 3.61], [13.806, 6.822, 1.429], [13.136, 9.439, 0.943], [5.876, 0.992, 14.8], [7.38, 14.337, 5.376], [9.624, 10.385, 0.514], [0.989, 11.511, 14.309], [14.989, 3.564, 2.408], [5.925, 14.574, 9.265], [14.098, 13.012, 5.798], [8.777, 13.969, 12.355], [3.415, 12.165, 6.671], [0.836, 4.21, 11.807], [4.947, 12.645, 12.994], [7.041, 7.836, 2.346], [8.544, 13.609, 8.974], [8.634, 1.833, 7.629], [10.997, 5.852, 1.69], [12.51, 8.54, 5.414], [1.429, 8.281, 2.302], [5.832, 8.692, 10.466], [4.148, 8.512, 14.544], [0.055, 2.667, 6.046], [1.018, 9.014, 6.742], [1.44, 1.148, 15.111], [8.64, 5.964, 5.856], [2.246, 12.24, 3.668], [9.457, 14.648, 15.021], [13.7, 7.075, 10.182], [11.018, 9.012, 13.305], [3.608, 1.667, 7.439], [12.237, 0.736, 8.105], [0.525, 13.483, 8.04], [12.347, 2.761, 10.119], [13.417, 13.069, 15.402], [0.552, 6.368, 6.241], [10.206, 0.754, 11.41], [12.602, 15.023, 1.781], [12.382, 4.548, 12.955], [0.073, 1.049, 10.901], [4.254, 12.199, 9.512], [2.065, 10.083, 10.205], [2.781, 5.778, 3.058], [11.635, 12.496, 11.358], [5.814, 4.94, 9.347], [11.272, 8.082, 9.001], [9.527, 6.341, 10.293], [3.202, 2.622, 11.872], [1.087, 14.969, 4.239], [14.217, 5.125, 8.275], [13.905, 10.927, 10.526], [10.488, 9.62, 3.973], [3.662, 9.709, 3.256], [8.752, 11.029, 9.894], [11.05, 1.777, 3.793], [4.013, 4.997, 0.022], [2.026, 14.415, 10.593], [11.877, 2.29, 14.53], [4.91, 8.297, 6.705], [13.803, 9.81, 13.546], [8.304, 2.638, 11.944], [0.214, 3.669, 14.933], [10.288, 12.261, 5.013]]}}, "run_times": ["melt and quench on a learned NEP in LAMMPS, and an anneal on PET-MAD-S 1.6, 6 runs (100 atoms): 629 to 707 s each on 4 vCPUs (Intel Xeon).", "r²SCAN+rVV10 relaxation in VASP, 6 runs (100 atoms): 835 to 4,284 s each on 16 vCPUs (AMD EPYC, Intel Xeon).", "r²SCAN response to a field in VASP, with no result, 3 runs: 124 to 6,354 s each on 16 vCPUs (AMD EPYC, Intel Xeon).", "r²SCAN+rVV10 elastic constants in VASP, 6 runs (100 atoms): 843 to 1,373 s each on 16 vCPUs (AMD EPYC, Intel Xeon).", "HSE06 levels in VASP, 4 runs (100 atoms): 180 to 299 s each on 16 vCPUs (AMD EPYC, Intel Xeon).", "r²SCAN optical spectrum in VASP, 4 runs (100 atoms): 508 to 967 s each on 16 vCPUs (AMD EPYC, Intel Xeon).", "r²SCAN response to a field in VASP (100 atoms): 2,788 s on 16 vCPUs (AMD EPYC)."]}